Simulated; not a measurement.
{"property": "how strain changes a point defect's energies", "host": "fcc Cu", "formula": "Cu", "defect": "Mn on a site of Cu", "symbol": "Mn_Cu", "method": "Plane-wave PAW DFT in our DFT code, in a supercell of 108 sites with 6×6×6 k-points, Methfessel–Paxton smearing of 0.2 eV and the defect's own symmetry, at 0 K and without vibrations, dispersion or spin–orbit coupling. It started on that site and was rattled and relaxed, and no other site was searched. PBEsol relaxed the atoms to 0.005 eV/Å without strain, and to 0.01 at each strain of the series. r²SCAN and RPBE each moved the atoms again, without strain. Each method has its own lattice and elastic constants, and its cutoff's middle is 390 eV in PBEsol, 570 eV in r²SCAN and 390 eV in RPBE. Each relaxed cell was searched for lower electronic states of that symmetry. A strained one starts from the unstrained structure and magnetic order, so another form may come lower under strain. Dipoles come from the stress less the perfect supercell's, averaged over the defect's own symmetry.", "known_error": "On about 4×4×4 k-points the main method (PBEsol, or RPBE in Fe, Co and Ni) missed 63 measured volumes of solutes and vacancies in elemental metals by just over 25% of their mean size on average, with every clear sign right, which narrowly fails a mark that was set beforehand. It was worst in iron and for both vacancies that were checked, whose contractions came out about twice the measured ones. No compound was checked. The series' departures from straight lines depend on the k-mesh, and are unsure.", "definitions": "Strain and stress are positive in tension. The conventional cell's a lies along x and its b in the plane of x and y, and tensors are listed as xx, yy, zz, yz, xz and xy. The elastic dipole is minus the formation energy's slope in the strain, with the atoms' chemical potentials fixed. The relaxation volume is that energy's slope in the pressure, where 1 Å³ is 6.24 meV/GPa. It's the crystal's change of volume at a fixed number of sites. An atom's listed neighbours are only its nearest, and may leave out bonds that are over about a tenth longer. Under biaxial strain the crystal is a film on the named plane with a free face, and under uniaxial stress a bar along the named direction with free sides, both by linear elasticity.", "notes": [], "host_crystal": {"space_group": "Fm-3m", "a_b_c_Å": {"PBEsol": [3.563, 3.563, 3.563], "r²SCAN": [3.576, 3.576, 3.576], "RPBE": [3.673, 3.673, 3.673]}, "volume_per_atom_Å3": {"PBEsol": 11.31, "r²SCAN": 11.43, "RPBE": 12.39}, "bulk_modulus_GPa": {"PBEsol": 168, "r²SCAN": 162, "RPBE": 124}, "elastic_constants_in_PBEsol_GPa": {"C11": 210, "C12": 148, "C44": 93}}, "structure_in_PBEsol": {"point_group_within_0.04_Å": "m-3m", "in_words": "One Mn has 12 Cu at 2.54 Å, and lies on a site of Cu, which in the perfect crystal has 12 neighbours at a mean 2.52 Å. The largest moments, in μB, are 3.41 on Mn.", "nearest_atoms_Å": ["Mn 0.00 0.00 0.00", "Cu 1.79 1.79 0.00", "Cu 1.79 0.00 1.79", "Cu 1.79 0.00 -1.79", "Cu -1.79 1.79 0.00", "Cu -1.79 -1.79 0.00", "Cu 0.00 -1.79 -1.79", "Cu -1.79 0.00 1.79", "Cu 0.00 1.79 1.79", "Cu 0.00 -1.79 1.79", "Cu 1.79 -1.79 0.00", "Cu -1.79 0.00 -1.79", "Cu 0.00 1.79 -1.79"]}, "change_in_the_cell's_moment_μB": {"PBEsol": 3.9, "r²SCAN": 4.3, "RPBE": 4.1}, "guest's_moment_μB": {"PBEsol": 3.4, "r²SCAN": 3.9, "RPBE": 3.7}, "Bader_charges_and_volumes_in_PBEsol": "Mn +0.56 e and 10.9 Å³", "elastic_dipole_eV": {"PBEsol": [2.3, 2.3, 2.3, 0.0, 0.0, 0.0], "r²SCAN": [3.6, 3.6, 3.6, 0.0, 0.0, 0.0], "RPBE": [2.2, 2.2, 2.2, 0.0, 0.0, 0.0]}, "relaxation_volume_Å3": {"PBEsol": 2.2, "r²SCAN": 3.5, "RPBE": 2.9}, "slopes_of_the_formation_energy": {"meV_per_%_of_biaxial_strain": {"(1 1 1)": {"PBEsol": -30, "r²SCAN": -46, "RPBE": -29}}, "meV_per_%_of_strain_under_uniaxial_stress": {"[1 0 0]": {"PBEsol": -4, "r²SCAN": -6, "RPBE": -4}}}, "agreement_of_the_methods": "Each of the defect's volumes and slopes has 3 methods. Of the 2 that aren't close to zero, they agree on every sign, and their range is a median 37% of the largest size. A repeat with PBEsol in VASP gave no value of the relaxation volume of the defect. Its run didn't finish.", "series_in_PBEsol": {"hydrostatic_pressure": {"volume_change_%": [-1.5, 0.0, 1.5], "pressure_GPa": [2.62, 0.0, -2.42], "defect": {"change_in_formation_energy_meV": [36, 0, -35], "mean_distance_from_Mn_to_its_12_nearest_Cu_Å": [2.525, 2.537, 2.55]}}, "biaxial_strain_on_(1 1 1)": {"strain_%": [-2.0, -1.0, 0.0, 1.0, 2.0], "stress_GPa": [-7.39, -3.45, 0.0, 3.0, 5.59], "volume_change_per_unit_strain": 1.28, "defect": {"change_in_formation_energy_meV": [58, 29, 0, -30, -60], "mean_distance_from_Mn_to_its_12_nearest_Cu_Å": [2.516, 2.527, 2.537, 2.548, 2.56]}}, "uniaxial_stress_along_[1 0 0]": {"strain_%": [-1.0, 0.0, 1.0], "stress_GPa": [-0.84, 0.0, 0.92], "volume_change_per_unit_strain": 0.17, "defect": {"change_in_formation_energy_meV": [3, 0, -5], "mean_distance_from_Mn_to_its_12_nearest_Cu_Å": [2.536, 2.537, 2.539]}}}, "run_times": ["PBEsol relaxation, in our DFT code (108 atoms): 41 s on 32 vCPUs (AMD EPYC).", "PBEsol relaxation and search for lower states of the perfect supercell, in our DFT code (108 atoms): 97 s on 16 vCPUs (AMD EPYC).", "PBEsol relaxation and search for lower states, in our DFT code (108 atoms): 99 s on 32 vCPUs (AMD EPYC).", "PBEsol relaxations and searches for lower states under strain of the perfect supercell, in our DFT code, 3 runs (108 atoms): 188 to 778 s each on 16 vCPUs (AMD EPYC).", "PBEsol relaxations and searches for lower states under strain, in our DFT code, 3 runs (108 atoms): 239 to 797 s each on 32 vCPUs (AMD EPYC).", "r²SCAN relaxation and search for lower states of the perfect supercell, in our DFT code (108 atoms): 183 s on 16 vCPUs (AMD EPYC).", "r²SCAN relaxation and search for lower states, in our DFT code (108 atoms): 151 s on 32 vCPUs (AMD EPYC).", "RPBE relaxation and search for lower states of the perfect supercell, in our DFT code (108 atoms): 114 s on 16 vCPUs (AMD EPYC).", "RPBE relaxation and search for lower states, in our DFT code (108 atoms): 108 s on 32 vCPUs (AMD EPYC)."]}